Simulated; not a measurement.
{"formula": "Bi2MgFeO6", "space_group": "R3", "property": "a calculation that gave no result", "of": {"calculation": "the spins' linear response", "settings": {"transition": "Néel", "functional": "r2SCAN"}}, "method": {"name": "the spins' linear response, for the crystal as relaxed in r²SCAN+U (U = 2.5 eV on Fe)", "program": "dft"}, "notes": ["The remaining notes are on the crystal's structure and ground state.", "In our tests on oxides, the gap in r²SCAN with a U missed measured ones by 0.5 eV on average, and was about as often too wide as too narrow.", "r²SCAN+U can choose the wrong magnetic order, or give one to a crystal that really has none."], "caution": "The crystal's structure or ground state is in some doubt; see the notes after the results.", "structure": {"cell": {"a": 5.549, "c": 14.145}, "sites": [["Bi", "3a", 0, 0, 0], ["Bi", "3a", 0, 0, 0.4945], ["Mg", "3a", 0, 0, 0.2155], ["Fe", "3a", 0, 0, 0.7161], ["O", "9b", 0.0727, 0.3605, 0.282], ["O", "9b", 0.0937, 0.7436, 0.7798]], "relaxed_in": "r²SCAN+U (U = 2.5 eV on Fe)", "starting_structure": "a calculated one, made by putting other elements into a structure from the Materials Project or the Crystallography Open Database and relaxing it with the learned potential PET-OMat"}, "ground_state": {"method": "r²SCAN+U", "program": "dft", "energy_above_hull_meV_per_atom": 78, "magnetic_order": "antiferromagnetic", "kind_of_order_is_decided_in_this_method": false}, "notes_on_the_results": {"notes": ["The calculation in r²SCAN gave no ordering temperature. The response leaves out the U with which the crystal was relaxed. The response couldn't be completed, as happens where a moment dies on the finer mesh or the state is unstable, so there are no values.", "The remaining notes are on the crystal's structure and ground state.", "The magnetic order is undecided, since the states that were compared may fill their orbitals differently.", "In its magnetic order, a distortion shifts atoms by up to 0.02 Å, which is averaged out in the structure that is given.", "The ground state's band edges weren't searched for again with spin–orbit coupling, so its gap with that may be too wide."]}, "run_times": {"this_calculation": ["r²SCAN single point (40 atoms, 36 k-points, spin-polarised, light settings): 88 s on 16 vCPUs (AMD EPYC).", "r²SCAN single point with exchange couplings, stopped by an error (40 atoms, 72 k-points, spin-polarised): 20 min on 32 vCPUs (AMD EPYC).", "Together these used 11 vCPU-hours."]}}